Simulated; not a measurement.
{"formula": "Co2CrO5", "space_group": "C2/c", "property": "relaxed structure and formation energy", "method": {"name": "r²SCAN+U (U = 2.3 eV on Co and 1 eV on Cr)", "program": "dft", "known_error": "On oxides and halides with a U in our tests, it missed measured formation enthalpies by 0.03 eV per atom and volumes by 1% on average. Its competing phases and elements may have used any of our builds. Put on one zero, their energies agreed within 0.13 meV per atom in nine of ten, but about one magnetic run in fifty ended in another state."}, "notes": ["A learned potential took the relaxation's first steps, and DFT finished it. No distortion of lower symmetry was looked for, except any that an order of spins or orbitals brings, so the crystal may be unstable against one.", "The hull is built from a list of measured and predicted phases of these elements, in the same method. Most of those were relaxed by a learned potential and then loosely by DFT, which in a few left the potential's cell as it was.", "The energies of the metals with a U, and of O₂, F₂ and Cl₂, each have a shift that is fitted to measured formation enthalpies.", "A label such as O1 counts that element's sites, in the structure's order.", "The formation energy is relative to Co's fitted energy, Cr's fitted energy and O₂'s fitted energy.", "Our list of phases has no other structure of this formula, so none was compared.", "Its gap is called direct or indirect in the zone of the magnetic cell, which is twice as large as the crystal's primitive cell and folds its bands.", "r²SCAN+U can choose the wrong magnetic order, or give one to a crystal that really has none."], "caution": "Some of these results are doubtful; see the notes after them.", "structure": {"cell": {"a": 9.284, "b": 4.89, "c": 6.881, "beta": 111.79}, "sites": [["Co", "8f", 0.12, 0.4926, 0.2079], ["Cr", "4a", 0, 0, 0], ["O", "4e", 0, 0.7996, 0.25], ["O", "8f", 0.0852, 0.3453, 0.4439], ["O", "8f", 0.1882, 0.1522, 0.153]], "relaxed_in": "r²SCAN+U (U = 2.3 eV on Co and 1 eV on Cr)", "before_relaxation": {"source": "a calculated one from the Open Quantum Materials Database", "space_group": "C2/c", "cell": {"a": 9.257, "b": 4.919, "c": 6.878, "beta": 111.14}, "sites": [["Co", "8f", 0.1209, 0.4943, 0.2075], ["Cr", "4a", 0, 0, 0], ["O", "4e", 0, 0.7966, 0.25], ["O", "8f", 0.0863, 0.3471, 0.4434], ["O", "8f", 0.1915, 0.1575, 0.1545]]}}, "values": {"formation_energy_eV_per_atom": -1.461, "energy_above_hull_meV_per_atom": 96, "band_gap_eV": 0.65, "gap_is_direct": true, "least_direct_gap_eV": 0.65, "density_g_per_cm3": 5.72, "volume_Å3_per_atom": 9.06, "magnetic_order": "antiferromagnetic", "kind_of_order_is_decided_in_this_method": true, "net_moment_μB_per_formula_unit": 0.0, "dimensions_of_bonding": 3, "is_polar": false, "nearest_neighbours_Å": {"Cr–O": 1.83, "Co–O": 1.85}, "neighbours": {"Co": "6 O at 1.85 to 1.95 Å [CoO₆ octahedron, angles 82 to 99°]", "Cr": "6 O (2 at 1.83, 2 at 1.96 and 2 at 1.98 Å) [CrO₆ octahedron, angles 83 to 97°]", "O1": "2 Co at 1.95 Å and 2 Cr at 1.98 Å", "O2": "3 Co (1 at 1.90, 1 at 1.91 and 1 at 1.94 Å) and 1 Cr at 1.96 Å", "O3": "1 Cr at 1.83 Å and 2 Co at 1.85 and 1.87 Å"}, "shortest_distances_of_other_pairs_Å": {"Co–Co": 2.5, "Co–Cr": 2.81, "Cr–Cr": 3.44}, "lowest_mixture_of_other_formulas": [{"formula": "Co3O4", "space_group": "Fd-3m", "share_of_atoms": 0.438, "formation_energy_eV_per_atom": -1.309, "structure_is_from": "the Materials Project"}, {"formula": "CoCrO4", "space_group": "Cmcm", "share_of_atoms": 0.375, "formation_energy_eV_per_atom": -1.587, "structure_is_from": "the Materials Project"}, {"formula": "CrO2", "space_group": "P4_2/mnm", "share_of_atoms": 0.188, "formation_energy_eV_per_atom": -2.077, "structure_is_from": "the Materials Project"}], "energy_above_that_mixture_meV_per_atom": 96}, "notes_on_the_results": {"notes": ["Through its 6 O, Co shares a face with 1 Co, edges with 1 Co and 2 Cr, and corners with 4 Co (Co–O–Co 127 to 129°) and 3 Cr. Through its 6 O, Cr shares edges with 4 Co, and corners with 6 Co and 2 Cr (Cr–O–Cr 121°).", "Occupations of the d shells' natural orbitals, out of 1 for each spin, with U = 2.3 eV on Co and 1 eV on Cr: Co, majority 0.99 × 2, 0.98, 0.35, 0.33 and minority 0.99, 0.98, 0.97, 0.36, 0.33; Cr, majority 0.98, 0.97, 0.57, 0.40, 0.34 and minority 0.32, 0.27, 0.19, 0.12, 0.09.", "The electrons with a U may settle in several states, and this is the lowest that a search found in this cell.", "In our tests on oxides of tetravalent or pentavalent Cr, so narrow a gap in r²SCAN with a U was typically a quarter of HSE06's. So it may be several times too narrow, though the only one that we could set against measurement was too wide."]}, "run_times": {"relaxation_and_ground_state": ["The learned potential PET-OMat, first guess at the structure, which DFT may not use (16 atoms): 9 s on 4 vCPUs (Intel Xeon).", "r²SCAN+U single point, 11 runs (16 atoms): from 12 s (144 k-points, light settings) to 33 s (60 k-points, spin-polarised) on 4 vCPUs (AMD EPYC), summing to 4.9 min.", "r²SCAN+U single point, 24 runs (spin-polarised): from 7 s (32 atoms, 24 k-points, light settings) to 3.1 min (64 atoms, 60 k-points, light settings) on 16 vCPUs (AMD EPYC), summing to 14 min.", "r²SCAN+U search for the lowest filling of the orbitals, 3 runs (spin-polarised, light settings): from 88 s (32 atoms, 12 k-points) to 7.6 min (16 atoms, 18 k-points) on 4 vCPUs (AMD EPYC), summing to 17 min.", "r²SCAN+U relaxation, 2 runs (144 k-points, spin-polarised): 29 s (16 atoms, 6 steps) and 1.8 min (32 atoms, 5 steps) on 16 vCPUs (AMD EPYC).", "r²SCAN+U single point with band energies, 2 runs (32 atoms, 144 k-points, spin-polarised): 63 s (bands at 34 k-points) and 1.8 min (bands at 238 k-points) on 16 vCPUs (AMD EPYC).", "Together these used 6.5 vCPU-hours."]}}